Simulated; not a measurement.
{"formula": "CsCmO2", "space_group": "P6_3/mmc", "property": "refractive index and optical absorption", "method": {"name": "r²SCAN by independent particles, moved to HSE06's gap, without excitons, local fields, phonons or spin–orbit coupling", "program": "dft", "known_error": "We have no test on magnets, and in our tests on 54 other crystals with direct gaps over 1.2 eV, it missed the refractive index measured below the gap by 3% on average."}, "notes": ["In a magnet one shift for all transitions is crude, and those within an ion's own shell, which colour many such crystals, are missing. If p, d or f levels of Cm form a band edge, spin–orbit coupling mixes them, which can brighten a weak or forbidden transition, though not one that parity forbids, and can shrink the spread between polarisations. r²SCAN misplaces the f levels of Cm, so the transitions from or to them are unreliable.", "Spin–orbit coupling, which is left out, narrows the band gap by an estimated 0.47 eV, and may move the onsets by as much. A solar cell's efficiency could be far from this one.", "The onsets share the error of HSE06's gap. We have no test on such magnets, and in our tests on four magnetic dioxides of actinides HSE06 missed the measured gap by 0.3 eV on average.", "The remaining notes are on the crystal's structure and ground state.", "Nearly all the compounds of Cm from which the hull is built are copies of like elements' compounds, so a missing competing phase is likelier than usual.", "A non-collinear magnetic order, of which none was calculated, may be lower.", "The gap in r²SCAN is typically 20 to 30% too narrow, by our tests.", "With spin–orbit coupling a gap in r²SCAN is usually too narrow, so it needn't be nearer the real one than the gap without.", "r²SCAN can choose the wrong magnetic order, or give one to a crystal that really has none."], "caution": "Some of these results are doubtful; see the notes after them.", "structure": {"cell": {"a": 3.646, "c": 13.744}, "sites": [["Cs", "2c", "1/3", "2/3", 0.25], ["Cm", "2a", 0, 0, 0], ["O", "4f", "1/3", "2/3", 0.5849]], "relaxed_in": "r²SCAN", "starting_structure": "a guess, made by putting other elements into another crystal's structure, with its cell estimated from like compounds, by learned potentials and a fit to DFT's volumes"}, "values": {"refractive_index_at_long_wavelengths": 2.01, "electronic_permittivity": 4.05, "refractive_index_at_589_nm": 2.07, "refractive_index_at_589_nm_by_polarisation": {"across c": 2.09, "along c": 2.01}, "birefringence_at_long_wavelengths": 0.075, "birefringence_at_589_nm": 0.082, "abbe_number": 26, "onset_of_direct_absorption_at_1_per_μm_eV": 3.52, "onset_above_band_gap_eV": 0.11, "onset_of_direct_absorption_at_10_per_μm_eV": 4.48, "direct_absorption_at_589_nm_per_μm": 0, "efficiency_of_an_ideal_solar_cell_0.5_μm_thick_by_direct_absorption_percent": 1.1}, "ground_state": {"method": "r²SCAN", "program": "dft", "energy_above_hull_meV_per_atom": 0, "magnetic_order": "antiferromagnetic"}, "notes_on_the_results": {"notes": ["Every transition is moved up by 1.18 eV, which makes the least direct gap 3.43 eV, as in HSE06. That is also its band gap, to within 0.02 eV.", "The transition across r²SCAN's least direct gap is weak: its Kane energy 2|p|²/m is 0.41 eV, as a mean over polarisations (0.36 across c and 0.52 along c). That is summed over the 3 transitions within about 0.03 eV of the lowest. The first transition at that point whose mean Kane energy is 1 eV or more lies 0.73 eV higher.", "Some polarisation reaches 1 per μm at 3.48 eV, and at 3.92 eV all of them do, a spread of 0.44 eV. By axis, it is first reached at 3.56 eV across c and 3.48 eV along c.", "Up to 10 eV, the mean ε₂, smoothed by 0.1 eV, has peaks of 2.7 at 5.8 eV and 3.9 at 8.4 eV.", "The order of its spins splits polarisations that the given structure makes alike, so the spread of the onsets is unsure, and the birefringence may owe something to that order."]}, "run_times": {"this_property": ["HSE06 single point with band energies (16 atoms, 24 k-points, bands at 5 k-points, spin-polarised): 5.2 min on 16 vCPUs (Intel Xeon).", "r²SCAN single point with independent-particle optics, 2 runs (16 atoms, 216 k-points, spin-polarised): 53 s (1 k-point for the optics, 74 empty bands) and 25 min (110 empty bands, k·p interpolation between the k-points) on 16 vCPUs (Intel Xeon).", "Together these used 8.2 vCPU-hours."]}}